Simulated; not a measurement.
{"formula": "PdSO4", "space_group": "C2/c", "property": "point defect", "of": {"defect": "interstitial O"}, "method": {"name": "r²SCAN supercell at one k-point, searched from several starting structures in PBEsol, corrected for its size, and set against HSE06's band edges", "program": "VASP 6.6.1, with our DFT code for the band edges and the permittivity, and pydefect 0.10.1 for the correction", "known_error": "This sort of defect wasn't checked systematically, but donors' levels deeper than 0.1 eV were 0.4 eV from measured ones on average, and anion vacancies' 0.6 eV; formation energies were 0.5 eV off for Schottky and Frenkel pairs, nearly all in halides, and a like calculation of neutral oxygen vacancies was 0.8 eV off."}, "notes": ["Charges from +2 to −2 were calculated, in a supercell of 48 atoms whose images lie 9.6 Å apart. There, at one mean-value k-point, away from Γ, VASP relaxed 20 defect structures with PBEsol, and then, with r²SCAN, the best at each charge that the defect held. A relaxation stops, often at its first step in the second functional, once it is predicted to gain under 4 meV more in the first or 8 meV in the second, and that gain is counted. One that runs out of steps may have up to 50 meV left. The size correction (after Kumagai and Oba) uses a static permittivity of 5.1 to 6.4 by axis.", "Each charge's spin was chosen at a k-point that splits degenerate levels, and in PBEsol unless another came close there, so a higher one may be the true one. Only its likeliest places were calculated, so a lower one may have been missed. Only the nearest neighbours are listed, so longer bonds may be left out.", "The remaining notes are on the crystal's structure and ground state.", "In our tests on compounds of Rh, Ir, Pd, Pt or Au with oxygen or a halogen, the gap in r²SCAN was typically 30 to 50% narrower than HSE06's, which may itself be too wide."], "caution": "Some of these results are doubtful; see the notes after them.", "values": {"stable_charges": null, "transition_levels": null, "formation_energy_with_fermi_level_at_valence_band_top_eV": null, "formation_energy_with_fermi_level_in_mid_gap_eV": null}, "structure": {"cell": {"a": 7.471, "b": 6.02, "c": 7.691, "beta": 99.67}, "sites": [["Pd", "4c", 0.25, 0.25, 0], ["S", "4e", 0, 0.0779, 0.25], ["O", "8f", 0.0135, 0.2173, 0.0932], ["O", "8f", 0.1682, 0.0577, 0.7856]], "relaxed_in": "r²SCAN", "starting_structure": "a calculated one from the Materials Project"}, "ground_state": {"method": "r²SCAN", "program": "our DFT code", "energy_above_hull_meV_per_atom": 9, "magnetic_order": "none"}, "notes_on_the_results": {"notes": ["The band edges are HSE06's, by our DFT code, 3.2 eV apart. Aligned by the mean electrostatic potential, HSE06's valence-band top lies 1.03 eV below r²SCAN's, and its conduction-band bottom 0.70 eV above r²SCAN's, whose gap is 1.43 eV with the supercell's settings. Unless it is said below, a deep level stays put while those edges move, so its depth changes by that edge's shift.", "The defect's levels aren't settled, since at a charge of −2 the whole cell rearranged. Started from the same rearrangement, the perfect supercell gains nothing that matters in PBEsol, so the rearrangement is the defect's own, and reaches too far for this cell.", "The study goes on without counting those runs of the defect, so none of the numbers below is settled. That leaves no calculated state at a charge of −2, though one there may be stable. It may lie far lower, so any formation energy below may be far too high, and any charge beyond those that were calculated is a guess. As the Fermi level rises through the gap, the defect's charge goes from +1 to 0. (+1/0) lies 0.62 eV above the valence-band top and 2.54 eV below the conduction-band bottom. But one of the defect's orbitals is on the border between those that move with their band edge and those that don't, which leaves its acceptor level (between 2.37 and 3.15 eV above the valence-band top) unsettled.", "At a charge of 0, it has 1 O at 1.47 Å and 1 S at 1.57 Å, and 2 O atoms have moved 0.7 to 0.9 Å away from it. At a charge of +1, with three unpaired electrons and 80% of the atoms' spin on one O and one Pd, it has 1 Pd at 2.03 Å and 2 O at 2.43 to 2.46 Å.", "Formation energy, not settled: 3.16 eV with the Fermi level in mid-gap (2.54 eV at the valence-band top and 3.16 eV at the conduction-band bottom), under the conditions of growth that favour the defect most, with a chemical potential, counted from the element at 0 K, of −1.10 eV for O, in equilibrium with O₂ gas at 1000 K and 1 bar. Under the conditions that favour it least, it costs 0.26 eV more.", "At a charge of +2, 0 and −2 at least one starting structure didn't settle, or rearranged the whole cell, and is left out. The spin isn't settled, since with one unpaired electron the charge of +1 lies only about 0.01 eV higher than with three. (+1/0) lies inside r²SCAN's own valence band, and is in the gap only if it really stays put while that edge moves to HSE06's.", "These further numbers aren't settled. A state at a charge of −2 isn't counted, since the whole cell rearranged. If it is counted, then by r²SCAN's own states, at +2, +1, 0, −1 and −2, (0/−2) lies 1.01 eV below the conduction-band bottom.", "The remaining notes are on the crystal's structure and ground state.", "The crystal lies 9 meV per atom above another structure of this formula, one from OQMD in space group P4_2/m."]}, "run_times": {"this_property": ["Our DFT code, r²SCAN single point (12 atoms, 63 k-points): 6 s on 4 vCPUs (Intel Xeon Platinum 8488C).", "Our DFT code, HSE06 single point (12 atoms, 108 k-points): 41 s on 16 vCPUs (Intel Xeon).", "Our DFT code, r²SCAN single point with band energies (12 atoms, 108 k-points, bands at 4 k-points): 6 s on 4 vCPUs (AMD EPYC 9R45).", "Our DFT code, r²SCAN DFPT Γ-point phonons, permittivity and Born charges with their ground state (12 atoms, 147 k-points, further k-points of its own for the field's response): 6.8 min on 4 vCPUs (AMD EPYC 7R43).", "pydefect, finite-size charge corrections, 17 runs: 1 to 3 s each on 4 vCPUs, summing to 39 s.", "Its runs, timed or not, include those on the perfect crystal, and any on an element, but not those behind its hull of competing phases."]}}